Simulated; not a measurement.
{"material": "amorphous Si₀.₈Ga₀.₂O₁.₃₈N₀.₃₅ on 4H-SiC", "family": "amorphous insulators on GaN and silicon carbide", "design": {"channel": "4H-SiC", "host": "Si", "guest": "Ga", "share": 0.2, "nitrogen": 0.2}, "what": "one periodic stack of amorphous Si₀.₈Ga₀.₂O₁.₃₈N₀.₃₅ and 4H-SiC(0001), with two interfaces", "formula": "Ga8C120H24N16O64Si152", "method": "Quenched from the melt with the learned potential PET-MAD, and partly relaxed in r²SCAN with the channel's inner planes held. The barriers use this stack's line-up, HSE06 edges for the channel, and dielectric-dependent PBE0 edges for the vibrating glass. The channel is two mirrored halves, whose backs are capped with hydrogen and face each other across a gap.", "check_against_measurements": {"summary": "Barriers for holes were compared with 18 photoemission values from three groups, mostly of simple oxides on GaN. A change of insulator within one group's values was 0.63 eV off, against 1.03 eV for predicting no change, but among the metal oxides alone it was hardly better than predicting no change. Barriers for electrons failed the same check (1.6 eV off, no better than no change), and oxynitrides, the interface's own dipole and the other properties are unchecked.", "properties": {"barrier for holes": {"bar": "missed, with an error in a change of 0.63 eV, where 0.5 was allowed and predicting no change gives 1.03", "least_change_taken_as_resolved": "0.65 eV"}}, "failed": {"barrier for electrons": "an error in a change of 1.63 eV, against a bar of 0.50 and 1.60 for predicting no change"}}, "known_limit": "Against 12 measured cases on GaN and SiC, ten of this method's conduction edges were within about 0.8 eV, as often high as low. MgO's was about 3 eV too low, and that of an oxide of Al and Ti 1.5 eV too high. So a change in the barrier for electrons between insulators was no better than predicting none.", "caveats": ["By our own rule, a cell is partly crystallised if its cations' strongest Bragg peak is over half a perfect crystal's. Glassy ones have 0.15 to 0.4 of it, and some lie between.", "The hybrid's gaps of these glasses can miss those of real films by about 2 eV either way. Silica's is 9.9 eV against a measured 8.9 (Afanas'ev and Stesmans, 2000), and MgO's barriers on GaN are 2.3 eV for holes and 0.1 for electrons, against a measured 1.2 and 2.8 (Supardan and colleagues, 2019)."], "against_photoemission": "This very pair wasn't compared. In the check's SiO₂ on 4H-SiC, the insulator's conduction edge over the channel's valence edge is 0.13 eV above one group's measured value, and the barrier for holes is 0.88 eV above one group's measured value. Nitrogen moves the valence edge, and this design may miss by another amount.", "quench_ps": 13.8, "partly_crystallised": false, "strongest_bragg_peak_of_the_cations": 0.244, "barriers_ev": {"electrons": 1.386, "holes": 2.266}, "r2scan_gap_at_one_k_point_ev": 2.109, "largest_force_left_ev_angstrom": 0.047, "structure_from_learned_potential": {"lattice_angstrom": [[9.228, 5.328, 0.0], [-9.228, 5.328, 0.0], [0.0, 0.0, 46.506]], "sites_fractional": [["Si", 0.9957, 0.4969, 0.5881], ["Si", 0.1649, 0.8458, 0.5893], ["Si", 0.9981, 0.0059, 0.5892], ["Si", 0.1667, 0.3364, 0.5866], ["Si", 0.3315, 0.6641, 0.5913], ["Si", 0.3357, 0.1731, 0.5877], ["Si", 0.4979, 0.4984, 0.5921], ["Si", 0.6562, 0.832, 0.5942], ["Si", 0.502, 0.0129, 0.5883], ["Si", 0.6684, 0.3398, 0.5862], ["Si", 0.834, 0.6644, 0.5899], ["Si", 0.8344, 0.17, 0.5887], ["C", 0.1662, 0.6712, 0.5789], ["C", 0.3326, 0.0038, 0.5748], ["C", 0.1664, 0.168, 0.5749], ["C", 0.334, 0.5041, 0.5755], ["C", 0.4956, 0.8361, 0.5785], ["C", 0.5007, 0.3379, 0.5742], ["C", 0.6659, 0.6693, 0.5791], ["C", 0.8256, 0.9969, 0.5773], ["C", 0.6711, 0.1723, 0.5744], ["C", 0.8347, 0.5032, 0.5741], ["C", 0.9954, 0.8361, 0.5761], ["C", 0.9992, 0.3345, 0.5742], ["Si", 0.1674, 0.6677, 0.536], ["Si", 0.3331, 0.0005, 0.5347], ["Si", 0.1668, 0.1667, 0.5346], ["Si", 0.334, 0.5012, 0.5352], ["Si", 0.4993, 0.8332, 0.5361], ["Si", 0.4998, 0.3346, 0.5346], ["Si", 0.6665, 0.6676, 0.5366], ["Si", 0.8308, 0.9981, 0.5359], ["Si", 0.6678, 0.1676, 0.5345], ["Si", 0.8333, 0.5005, 0.5343], ["Si", 0.9987, 0.8339, 0.5353], ["Si", 0.9994, 0.3333, 0.5344], ["C", 0.1667, 0.5, 0.5217], ["C", 0.3333, 0.8333, 0.5217], ["C", 0.1667, 1.0, 0.5217], ["C", 0.3333, 0.3333, 0.5217], ["C", 0.5, 0.6667, 0.5217], ["C", 0.5, 0.1667, 0.5217], ["C", 0.6667, 0.5, 0.5217], ["C", 0.8333, 0.8333, 0.5217], ["C", 0.6667, 1.0, 0.5217], ["C", 0.8333, 0.3333, 0.5217], ["C", 0.0, 0.6667, 0.5217], ["C", 0.0, 0.1667, 0.5217], ["Si", 0.1667, 0.5, 0.481], ["Si", 0.3333, 0.8333, 0.481], ["Si", 0.1667, 1.0, 0.481], ["Si", 0.3333, 0.3333, 0.481], ["Si", 0.5, 0.6667, 0.481], ["Si", 0.5, 0.1667, 0.481], ["Si", 0.6667, 0.5, 0.481], ["Si", 0.8333, 0.8333, 0.481], ["Si", 0.6667, 1.0, 0.481], ["Si", 0.8333, 0.3333, 0.481], ["Si", 0.0, 0.6667, 0.481], ["Si", 0.0, 0.1667, 0.481], ["C", 0.1667, 0.6667, 0.4674], ["C", 0.3333, 0.0, 0.4674], ["C", 0.1667, 0.1667, 0.4674], ["C", 0.3333, 0.5, 0.4674], ["C", 0.5, 0.8333, 0.4674], ["C", 0.5, 0.3333, 0.4674], ["C", 0.6667, 0.6667, 0.4674], ["C", 0.8333, 0.0, 0.4674], ["C", 0.6667, 0.1667, 0.4674], ["C", 0.8333, 0.5, 0.4674], ["C", 0.0, 0.8333, 0.4674], ["C", 0.0, 0.3333, 0.4674], ["Si", 0.1667, 0.6667, 0.4268], ["Si", 0.3333, 0.0, 0.4268], ["Si", 0.1667, 0.1667, 0.4268], ["Si", 0.3333, 0.5, 0.4268], ["Si", 0.5, 0.8333, 0.4268], ["Si", 0.5, 0.3333, 0.4268], ["Si", 0.6667, 0.6667, 0.4268], ["Si", 0.8333, 0.0, 0.4268], ["Si", 0.6667, 0.1667, 0.4268], ["Si", 0.8333, 0.5, 0.4268], ["Si", 0.0, 0.8333, 0.4268], ["Si", 0.0, 0.3333, 0.4268], ["C", 1.0, 0.5, 0.4134], ["C", 0.1667, 0.8333, 0.4134], ["C", 0.0, 0.0, 0.4134], ["C", 0.1667, 0.3333, 0.4134], ["C", 0.3333, 0.6667, 0.4134], ["C", 0.3333, 0.1667, 0.4134], ["C", 0.5, 0.5, 0.4134], ["C", 0.6667, 0.8333, 0.4134], ["C", 0.5, 1.0, 0.4134], ["C", 0.6667, 0.3333, 0.4134], ["C", 0.8333, 0.6667, 0.4134], ["C", 0.8333, 0.1667, 0.4134], ["Si", 1.0, 0.5, 0.3727], ["Si", 0.1667, 0.8333, 0.3727], ["Si", 0.0, 0.0, 0.3727], ["Si", 0.1667, 0.3333, 0.3727], ["Si", 0.3333, 0.6667, 0.3727], ["Si", 0.3333, 0.1667, 0.3727], ["Si", 0.5, 0.5, 0.3727], ["Si", 0.6667, 0.8333, 0.3727], ["Si", 0.5, 1.0, 0.3727], ["Si", 0.6667, 0.3333, 0.3727], ["Si", 0.8333, 0.6667, 0.3727], ["Si", 0.8333, 0.1667, 0.3727], ["C", 0.1667, 0.6667, 0.3591], ["C", 0.3333, 0.0, 0.3591], ["C", 0.1667, 0.1667, 0.3591], ["C", 0.3333, 0.5, 0.3591], ["C", 0.5, 0.8333, 0.3591], ["C", 0.5, 0.3333, 0.3591], ["C", 0.6667, 0.6667, 0.3591], ["C", 0.8333, 0.0, 0.3591], ["C", 0.6667, 0.1667, 0.3591], ["C", 0.8333, 0.5, 0.3591], ["C", 0.0, 0.8333, 0.3591], ["C", 0.0, 0.3333, 0.3591], ["H", 0.1667, 0.6667, 0.3361], ["H", 0.3333, 0.0, 0.3361], ["H", 0.1667, 0.1667, 0.3361], ["H", 0.3333, 0.5, 0.3361], ["H", 0.5, 0.8333, 0.3361], ["H", 0.5, 0.3333, 0.3361], ["H", 0.6667, 0.6667, 0.3361], ["H", 0.8333, 0.0, 0.3361], ["H", 0.6667, 0.1667, 0.3361], ["H", 0.8333, 0.5, 0.3361], ["H", 0.0, 0.8333, 0.3361], ["H", 0.0, 0.3333, 0.3361], ["Si", 0.0074, 0.5107, 0.996], ["Si", 0.1706, 0.8394, 0.0016], ["Si", 0.0101, 0.0151, 0.9992], ["Si", 0.1766, 0.3395, 0.9989], ["Si", 0.3412, 0.6676, 0.0006], ["Si", 0.341, 0.1717, 0.9996], ["Si", 0.5069, 0.5021, 0.0028], ["Si", 0.668, 0.8315, 0.0024], ["Si", 0.4931, 0.9944, 0.999], ["Si", 0.6707, 0.3438, 0.9977], ["Si", 0.8376, 0.6737, 0.0027], ["Si", 0.8238, 0.1531, 0.9955], ["C", 0.1719, 0.6693, 0.0127], ["C", 0.3355, 0.0027, 0.0143], ["C", 0.1739, 0.1746, 0.0138], ["C", 0.3373, 0.5014, 0.0146], ["C", 0.5025, 0.8351, 0.0144], ["C", 0.5068, 0.3364, 0.0145], ["C", 0.67, 0.6688, 0.016], ["C", 0.8367, 0.0018, 0.0132], ["C", 0.6657, 0.1685, 0.0094], ["C", 0.8406, 0.5044, 0.0128], ["C", 0.0042, 0.8428, 0.0133], ["C", 0.9987, 0.3325, 0.0079], ["Si", 0.1672, 0.6666, 0.0538], ["Si", 0.334, 0.0006, 0.0543], ["Si", 0.168, 0.1683, 0.0541], ["Si", 0.3336, 0.4995, 0.0547], ["Si", 0.4998, 0.8336, 0.0545], ["Si", 0.5014, 0.3335, 0.0544], ["Si", 0.667, 0.6669, 0.0555], ["Si", 0.8345, 0.0011, 0.0539], ["Si", 0.6666, 0.1673, 0.0526], ["Si", 0.8348, 0.5001, 0.0537], ["Si", 0.0007, 0.8358, 0.0542], ["Si", 0.999, 0.3328, 0.0523], ["C", 0.1667, 0.5, 0.0676], ["C", 0.3333, 0.8333, 0.0676], ["C", 0.1667, 1.0, 0.0676], ["C", 0.3333, 0.3333, 0.0676], ["C", 0.5, 0.6667, 0.0676], ["C", 0.5, 0.1667, 0.0676], ["C", 0.6667, 0.5, 0.0676], ["C", 0.8333, 0.8333, 0.0676], ["C", 0.6667, 1.0, 0.0676], ["C", 0.8333, 0.3333, 0.0676], ["C", 0.0, 0.6667, 0.0676], ["C", 0.0, 0.1667, 0.0676], ["Si", 0.1667, 0.5, 0.1083], ["Si", 0.3333, 0.8333, 0.1083], ["Si", 0.1667, 1.0, 0.1083], ["Si", 0.3333, 0.3333, 0.1083], ["Si", 0.5, 0.6667, 0.1083], ["Si", 0.5, 0.1667, 0.1083], ["Si", 0.6667, 0.5, 0.1083], ["Si", 0.8333, 0.8333, 0.1083], ["Si", 0.6667, 1.0, 0.1083], ["Si", 0.8333, 0.3333, 0.1083], ["Si", 0.0, 0.6667, 0.1083], ["Si", 0.0, 0.1667, 0.1083], ["C", 0.1667, 0.6667, 0.1218], ["C", 0.3333, 0.0, 0.1218], ["C", 0.1667, 0.1667, 0.1218], ["C", 0.3333, 0.5, 0.1218], ["C", 0.5, 0.8333, 0.1218], ["C", 0.5, 0.3333, 0.1218], ["C", 0.6667, 0.6667, 0.1218], ["C", 0.8333, 0.0, 0.1218], ["C", 0.6667, 0.1667, 0.1218], ["C", 0.8333, 0.5, 0.1218], ["C", 0.0, 0.8333, 0.1218], ["C", 0.0, 0.3333, 0.1218], ["Si", 0.1667, 0.6667, 0.1624], ["Si", 0.3333, 0.0, 0.1624], ["Si", 0.1667, 0.1667, 0.1624], ["Si", 0.3333, 0.5, 0.1624], ["Si", 0.5, 0.8333, 0.1624], ["Si", 0.5, 0.3333, 0.1624], ["Si", 0.6667, 0.6667, 0.1624], ["Si", 0.8333, 0.0, 0.1624], ["Si", 0.6667, 0.1667, 0.1624], ["Si", 0.8333, 0.5, 0.1624], ["Si", 0.0, 0.8333, 0.1624], ["Si", 0.0, 0.3333, 0.1624], ["C", 1.0, 0.5, 0.1758], ["C", 0.1667, 0.8333, 0.1758], ["C", 0.0, 0.0, 0.1758], ["C", 0.1667, 0.3333, 0.1758], ["C", 0.3333, 0.6667, 0.1758], ["C", 0.3333, 0.1667, 0.1758], ["C", 0.5, 0.5, 0.1758], ["C", 0.6667, 0.8333, 0.1758], ["C", 0.5, 1.0, 0.1758], ["C", 0.6667, 0.3333, 0.1758], ["C", 0.8333, 0.6667, 0.1758], ["C", 0.8333, 0.1667, 0.1758], ["Si", 1.0, 0.5, 0.2166], ["Si", 0.1667, 0.8333, 0.2166], ["Si", 0.0, 0.0, 0.2166], ["Si", 0.1667, 0.3333, 0.2166], ["Si", 0.3333, 0.6667, 0.2166], ["Si", 0.3333, 0.1667, 0.2166], ["Si", 0.5, 0.5, 0.2166], ["Si", 0.6667, 0.8333, 0.2166], ["Si", 0.5, 1.0, 0.2166], ["Si", 0.6667, 0.3333, 0.2166], ["Si", 0.8333, 0.6667, 0.2166], ["Si", 0.8333, 0.1667, 0.2166], ["C", 0.1667, 0.6667, 0.2301], ["C", 0.3333, 0.0, 0.2301], ["C", 0.1667, 0.1667, 0.2301], ["C", 0.3333, 0.5, 0.2301], ["C", 0.5, 0.8333, 0.2301], ["C", 0.5, 0.3333, 0.2301], ["C", 0.6667, 0.6667, 0.2301], ["C", 0.8333, 0.0, 0.2301], ["C", 0.6667, 0.1667, 0.2301], ["C", 0.8333, 0.5, 0.2301], ["C", 0.0, 0.8333, 0.2301], ["C", 0.0, 0.3333, 0.2301], ["H", 0.1667, 0.6667, 0.2531], ["H", 0.3333, 0.0, 0.2531], ["H", 0.1667, 0.1667, 0.2531], ["H", 0.3333, 0.5, 0.2531], ["H", 0.5, 0.8333, 0.2531], ["H", 0.5, 0.3333, 0.2531], ["H", 0.6667, 0.6667, 0.2531], ["H", 0.8333, 0.0, 0.2531], ["H", 0.6667, 0.1667, 0.2531], ["H", 0.8333, 0.5, 0.2531], ["H", 0.0, 0.8333, 0.2531], ["H", 0.0, 0.3333, 0.2531], ["O", 0.2067, 0.15, 0.9177], ["O", 0.0626, 0.6926, 0.6595], ["O", 0.8046, 0.2546, 0.7032], ["Si", 0.8378, 0.2684, 0.7861], ["Ga", 0.2192, 0.4724, 0.8062], ["Si", 0.7202, 0.9422, 0.9424], ["O", 0.8974, 0.9588, 0.7126], ["O", 0.4321, 0.479, 0.7362], ["Si", 0.179, 0.9065, 0.7118], ["O", 0.9757, 0.48, 0.6229], ["N", 0.3955, 0.0644, 0.786], ["O", 0.6203, 0.0356, 0.8248], ["Si", 0.9009, 0.4264, 0.6988], ["Ga", 0.3986, 0.0827, 0.7473], ["N", 0.9212, 0.1919, 0.8074], ["O", 0.1626, 0.8395, 0.9668], ["O", 0.0215, 0.2003, 0.6711], ["Si", 0.2741, 0.6884, 0.7656], ["O", 0.58, 0.9095, 0.9217], ["N", 0.3459, 0.1782, 0.9646], ["O", 0.9891, 0.6129, 0.8228], ["O", 0.8216, 0.8937, 0.9238], ["O", 0.3397, 0.6343, 0.6299], ["N", 0.0304, 0.5441, 0.9579], ["Si", 0.5163, 0.2069, 0.6349], ["O", 0.0621, 0.4537, 0.6912], ["O", 0.7131, 0.6051, 0.9192], ["Ga", 0.0484, 0.0903, 0.7331], ["Ga", 0.5339, 0.6123, 0.7089], ["Si", 0.2628, 0.4069, 0.7471], ["O", 0.6609, 0.3435, 0.6216], ["O", 0.0064, 0.0399, 0.6241], ["O", 0.01, 0.7908, 0.7141], ["Si", 0.1074, 0.7192, 0.9417], ["N", 0.2079, 0.3616, 0.9601], ["O", 0.7887, 0.0991, 0.9606], ["Si", 0.3202, 0.4558, 0.6393], ["Si", 0.9192, 0.5604, 0.6445], ["Si", 0.4339, 0.9286, 0.9302], ["N", 0.2643, 0.6655, 0.8023], ["O", 0.6801, 0.3878, 0.9626], ["O", 0.8529, 0.642, 0.6245], ["Si", 0.7894, 0.8037, 0.852], ["Si", 0.5381, 0.1203, 0.8121], ["Ga", 0.0674, 0.4177, 0.9364], ["N", 0.3431, 0.9118, 0.7138], ["O", 0.8022, 0.9573, 0.8453], ["O", 0.0105, 0.0481, 0.7704], ["O", 0.8888, 0.804, 0.8787], ["O", 0.9298, 0.8411, 0.6652], ["N", 0.21, 0.3353, 0.7818], ["O", 0.9004, 0.5133, 0.7274], ["O", 0.3827, 0.701, 0.875], ["Si", 0.077, 0.8487, 0.6537], ["Si", 0.117, 0.1904, 0.9409], ["O", 0.951, 0.4386, 0.777], ["O", 0.6909, 0.2634, 0.7997], ["Si", 0.7924, 0.1015, 0.8371], ["N", 0.8262, 0.2139, 0.8645], ["O", 0.3614, 0.1824, 0.6226], ["O", 0.4023, 0.8687, 0.6547], ["O", 0.8455, 0.7611, 0.8231], ["Si", 0.1483, 0.6424, 0.8314], ["Si", 0.6794, 0.536, 0.952], ["N", 0.16, 0.3347, 0.6234], ["Si", 0.8778, 0.8122, 0.6992], ["Si", 0.2674, 0.0461, 0.8122], ["Si", 0.1269, 0.3437, 0.6903], ["Si", 0.4748, 0.7707, 0.6524], ["O", 0.6192, 0.9922, 0.7156], ["O", 0.3999, 0.5314, 0.9169], ["O", 0.5722, 0.2037, 0.7322], ["O", 0.8296, 0.4642, 0.6716], ["O", 0.6616, 0.8218, 0.9676], ["Si", 0.9663, 0.7381, 0.8077], ["Si", 0.3783, 0.5175, 0.951], ["O", 0.8209, 0.6694, 0.9679], ["O", 0.2861, 0.4347, 0.6738], ["O", 0.1768, 0.728, 0.8617], ["O", 0.2012, 0.9634, 0.6768], ["O", 0.355, 0.6452, 0.9658], ["Si", 0.9689, 0.5792, 0.7584], ["O", 0.0261, 0.0582, 0.9644], ["N", 0.4768, 0.4844, 0.6277], ["O", 0.2312, 0.5401, 0.7486], ["O", 0.5219, 0.0667, 0.6215], ["O", 0.4649, 0.9551, 0.9651], ["O", 0.9982, 0.7531, 0.9226], ["O", 0.6261, 0.6788, 0.8607], ["O", 0.0148, 0.2372, 0.9225], ["Si", 0.4632, 0.8458, 0.7168], ["O", 0.4329, 0.7932, 0.7507], ["O", 0.1718, 0.1299, 0.8166], ["N", 0.5206, 0.5138, 0.9657], ["O", 0.5121, 0.1939, 0.6691], ["O", 0.2167, 0.0482, 0.7316], ["Ga", 0.4049, 0.0064, 0.6768], ["O", 0.1069, 0.5055, 0.8977], ["Si", 0.6934, 0.1574, 0.7279], ["Si", 0.0081, 0.1852, 0.6368], ["Ga", 0.996, 0.3613, 0.8703], ["O", 0.1409, 0.711, 0.7553], ["O", 0.131, 0.4792, 0.8404], ["Si", 0.2384, 0.6811, 0.8896], ["O", 0.7216, 0.6709, 0.7039], ["O", 0.4078, 0.1063, 0.8353], ["O", 0.1561, 0.891, 0.6228], ["O", 0.1324, 0.877, 0.8099], ["O", 0.7846, 0.1719, 0.7567], ["O", 0.9057, 0.6691, 0.7756], ["O", 0.6168, 0.8252, 0.6302], ["Ga", 0.5089, 0.6572, 0.8894], ["Si", 0.3334, 0.1226, 0.9321], ["N", 0.2637, 0.7633, 0.9219], ["Si", 0.8601, 0.7686, 0.9126], ["Si", 0.0692, 0.1679, 0.7951], ["N", 0.1471, 0.285, 0.7228], ["N", 0.4165, 0.0571, 0.9142], ["O", 0.8606, 0.1765, 0.6239], ["N", 0.4769, 0.7335, 0.6901]]}, "structure_after_r2scan": {"lattice_angstrom": [[9.228, 5.328, 0.0], [-9.228, 5.328, 0.0], [0.0, 0.0, 46.506]], "sites_fractional": [["Si", 0.9939, 0.4927, 0.5881], ["Si", 0.1638, 0.8409, 0.5894], ["Si", 0.9969, 0.0015, 0.5889], ["Si", 0.1646, 0.3323, 0.5867], ["Si", 0.3301, 0.6603, 0.5913], ["Si", 0.3341, 0.1687, 0.5878], ["Si", 0.496, 0.4944, 0.5924], ["Si", 0.656, 0.8283, 0.594], ["Si", 0.5002, 0.008, 0.5885], ["Si", 0.6658, 0.335, 0.5868], ["Si", 0.8327, 0.6595, 0.5903], ["Si", 0.8331, 0.166, 0.5887], ["C", 0.1648, 0.6673, 0.5789], ["C", 0.3311, 0.9998, 0.5748], ["C", 0.1655, 0.1649, 0.5749], ["C", 0.3327, 0.5007, 0.5756], ["C", 0.4946, 0.8325, 0.5786], ["C", 0.4992, 0.3345, 0.5745], ["C", 0.6651, 0.6655, 0.5795], ["C", 0.8248, 0.9936, 0.577], ["C", 0.6695, 0.1684, 0.5747], ["C", 0.8324, 0.4987, 0.5743], ["C", 0.9942, 0.8319, 0.5763], ["C", 0.9979, 0.3312, 0.5742], ["Si", 0.1671, 0.667, 0.536], ["Si", 0.3328, 0.9999, 0.5348], ["Si", 0.1668, 0.1661, 0.5347], ["Si", 0.3336, 0.5004, 0.5353], ["Si", 0.499, 0.8327, 0.5361], ["Si", 0.4997, 0.3341, 0.5348], ["Si", 0.6666, 0.6668, 0.5367], ["Si", 0.8306, 0.9975, 0.5358], ["Si", 0.6678, 0.1671, 0.5347], ["Si", 0.8327, 0.4996, 0.5345], ["Si", 0.9984, 0.8331, 0.5354], ["Si", 0.9991, 0.3328, 0.5344], ["C", 0.1667, 0.5, 0.5217], ["C", 0.3333, 0.8333, 0.5217], ["C", 0.1667, 1.0, 0.5217], ["C", 0.3333, 0.3333, 0.5217], ["C", 0.5, 0.6667, 0.5217], ["C", 0.5, 0.1667, 0.5217], ["C", 0.6667, 0.5, 0.5217], ["C", 0.8333, 0.8333, 0.5217], ["C", 0.6667, 1.0, 0.5217], ["C", 0.8333, 0.3333, 0.5217], ["C", 0.0, 0.6667, 0.5217], ["C", 0.0, 0.1667, 0.5217], ["Si", 0.1667, 0.5, 0.481], ["Si", 0.3333, 0.8333, 0.481], ["Si", 0.1667, 1.0, 0.481], ["Si", 0.3333, 0.3333, 0.481], ["Si", 0.5, 0.6667, 0.481], ["Si", 0.5, 0.1667, 0.481], ["Si", 0.6667, 0.5, 0.481], ["Si", 0.8333, 0.8333, 0.481], ["Si", 0.6667, 1.0, 0.481], ["Si", 0.8333, 0.3333, 0.481], ["Si", 0.0, 0.6667, 0.481], ["Si", 0.0, 0.1667, 0.481], ["C", 0.1667, 0.6667, 0.4674], ["C", 0.3333, 0.0, 0.4674], ["C", 0.1667, 0.1667, 0.4674], ["C", 0.3333, 0.5, 0.4674], ["C", 0.5, 0.8333, 0.4674], ["C", 0.5, 0.3333, 0.4674], ["C", 0.6667, 0.6667, 0.4674], ["C", 0.8333, 0.0, 0.4674], ["C", 0.6667, 0.1667, 0.4674], ["C", 0.8333, 0.5, 0.4674], ["C", 0.0, 0.8333, 0.4674], ["C", 0.0, 0.3333, 0.4674], ["Si", 0.1667, 0.6667, 0.4268], ["Si", 0.3333, 0.0, 0.4268], ["Si", 0.1667, 0.1667, 0.4268], ["Si", 0.3333, 0.5, 0.4268], ["Si", 0.5, 0.8333, 0.4268], ["Si", 0.5, 0.3333, 0.4268], ["Si", 0.6667, 0.6667, 0.4268], ["Si", 0.8333, 0.0, 0.4268], ["Si", 0.6667, 0.1667, 0.4268], ["Si", 0.8333, 0.5, 0.4268], ["Si", 0.0, 0.8333, 0.4268], ["Si", 0.0, 0.3333, 0.4268], ["C", 1.0, 0.5, 0.4134], ["C", 0.1667, 0.8333, 0.4134], ["C", 0.0, 0.0, 0.4134], ["C", 0.1667, 0.3333, 0.4134], ["C", 0.3333, 0.6667, 0.4134], ["C", 0.3333, 0.1667, 0.4134], ["C", 0.5, 0.5, 0.4134], ["C", 0.6667, 0.8333, 0.4134], ["C", 0.5, 1.0, 0.4134], ["C", 0.6667, 0.3333, 0.4134], ["C", 0.8333, 0.6667, 0.4134], ["C", 0.8333, 0.1667, 0.4134], ["Si", 1.0, 0.5, 0.3727], ["Si", 0.1667, 0.8333, 0.3727], ["Si", 0.0, 0.0, 0.3727], ["Si", 0.1667, 0.3333, 0.3727], ["Si", 0.3333, 0.6667, 0.3727], ["Si", 0.3333, 0.1667, 0.3727], ["Si", 0.5, 0.5, 0.3727], ["Si", 0.6667, 0.8333, 0.3727], ["Si", 0.5, 1.0, 0.3727], ["Si", 0.6667, 0.3333, 0.3727], ["Si", 0.8333, 0.6667, 0.3727], ["Si", 0.8333, 0.1667, 0.3727], ["C", 0.1667, 0.6667, 0.3591], ["C", 0.3333, 0.0, 0.3591], ["C", 0.1667, 0.1667, 0.3591], ["C", 0.3333, 0.5, 0.3591], ["C", 0.5, 0.8333, 0.3591], ["C", 0.5, 0.3333, 0.3591], ["C", 0.6667, 0.6667, 0.3591], ["C", 0.8333, 0.0, 0.3591], ["C", 0.6667, 0.1667, 0.3591], ["C", 0.8333, 0.5, 0.3591], ["C", 0.0, 0.8333, 0.3591], ["C", 0.0, 0.3333, 0.3591], ["H", 0.1667, 0.6667, 0.3361], ["H", 0.3333, 0.0, 0.3361], ["H", 0.1667, 0.1667, 0.3361], ["H", 0.3333, 0.5, 0.3361], ["H", 0.5, 0.8333, 0.3361], ["H", 0.5, 0.3333, 0.3361], ["H", 0.6667, 0.6667, 0.3361], ["H", 0.8333, 0.0, 0.3361], ["H", 0.6667, 0.1667, 0.3361], ["H", 0.8333, 0.5, 0.3361], ["H", 0.0, 0.8333, 0.3361], ["H", 0.0, 0.3333, 0.3361], ["Si", 0.0061, 0.5084, 0.9962], ["Si", 0.1693, 0.8366, 0.0013], ["Si", 0.0079, 0.0114, 0.9995], ["Si", 0.1738, 0.3358, 0.9995], ["Si", 0.3402, 0.6648, 0.0002], ["Si", 0.3391, 0.1692, 0.9996], ["Si", 0.5057, 0.5002, 0.0032], ["Si", 0.6672, 0.8303, 0.0023], ["Si", 0.4918, 0.992, 0.999], ["Si", 0.6694, 0.341, 0.998], ["Si", 0.8357, 0.6711, 0.0027], ["Si", 0.8235, 0.1515, 0.9959], ["C", 0.1715, 0.6676, 0.0126], ["C", 0.3341, 0.0006, 0.0142], ["C", 0.1721, 0.1715, 0.014], ["C", 0.3358, 0.4991, 0.0147], ["C", 0.5014, 0.8328, 0.0142], ["C", 0.5051, 0.3338, 0.0145], ["C", 0.6691, 0.6676, 0.016], ["C", 0.8357, 0.9999, 0.0134], ["C", 0.6646, 0.1663, 0.0095], ["C", 0.8394, 0.5026, 0.0129], ["C", 0.0029, 0.8399, 0.0132], ["C", 0.9975, 0.3308, 0.0081], ["Si", 0.1675, 0.6665, 0.0536], ["Si", 0.3336, 0.0002, 0.0542], ["Si", 0.1677, 0.1677, 0.0541], ["Si", 0.3334, 0.4993, 0.0547], ["Si", 0.4994, 0.833, 0.0544], ["Si", 0.501, 0.3329, 0.0544], ["Si", 0.6669, 0.6668, 0.0554], ["Si", 0.8341, 0.0005, 0.054], ["Si", 0.6661, 0.1668, 0.0526], ["Si", 0.8346, 0.4998, 0.0537], ["Si", 0.0004, 0.8353, 0.0541], ["Si", 0.9985, 0.3323, 0.0524], ["C", 0.1667, 0.5, 0.0676], ["C", 0.3333, 0.8333, 0.0676], ["C", 0.1667, 1.0, 0.0676], ["C", 0.3333, 0.3333, 0.0676], ["C", 0.5, 0.6667, 0.0676], ["C", 0.5, 0.1667, 0.0676], ["C", 0.6667, 0.5, 0.0676], ["C", 0.8333, 0.8333, 0.0676], ["C", 0.6667, 1.0, 0.0676], ["C", 0.8333, 0.3333, 0.0676], ["C", 0.0, 0.6667, 0.0676], ["C", 0.0, 0.1667, 0.0676], ["Si", 0.1667, 0.5, 0.1083], ["Si", 0.3333, 0.8333, 0.1083], ["Si", 0.1667, 1.0, 0.1083], ["Si", 0.3333, 0.3333, 0.1083], ["Si", 0.5, 0.6667, 0.1083], ["Si", 0.5, 0.1667, 0.1083], ["Si", 0.6667, 0.5, 0.1083], ["Si", 0.8333, 0.8333, 0.1083], ["Si", 0.6667, 1.0, 0.1083], ["Si", 0.8333, 0.3333, 0.1083], ["Si", 0.0, 0.6667, 0.1083], ["Si", 0.0, 0.1667, 0.1083], ["C", 0.1667, 0.6667, 0.1218], ["C", 0.3333, 0.0, 0.1218], ["C", 0.1667, 0.1667, 0.1218], ["C", 0.3333, 0.5, 0.1218], ["C", 0.5, 0.8333, 0.1218], ["C", 0.5, 0.3333, 0.1218], ["C", 0.6667, 0.6667, 0.1218], ["C", 0.8333, 0.0, 0.1218], ["C", 0.6667, 0.1667, 0.1218], ["C", 0.8333, 0.5, 0.1218], ["C", 0.0, 0.8333, 0.1218], ["C", 0.0, 0.3333, 0.1218], ["Si", 0.1667, 0.6667, 0.1624], ["Si", 0.3333, 0.0, 0.1624], ["Si", 0.1667, 0.1667, 0.1624], ["Si", 0.3333, 0.5, 0.1624], ["Si", 0.5, 0.8333, 0.1624], ["Si", 0.5, 0.3333, 0.1624], ["Si", 0.6667, 0.6667, 0.1624], ["Si", 0.8333, 0.0, 0.1624], ["Si", 0.6667, 0.1667, 0.1624], ["Si", 0.8333, 0.5, 0.1624], ["Si", 0.0, 0.8333, 0.1624], ["Si", 0.0, 0.3333, 0.1624], ["C", 1.0, 0.5, 0.1758], ["C", 0.1667, 0.8333, 0.1758], ["C", 0.0, 0.0, 0.1758], ["C", 0.1667, 0.3333, 0.1758], ["C", 0.3333, 0.6667, 0.1758], ["C", 0.3333, 0.1667, 0.1758], ["C", 0.5, 0.5, 0.1758], ["C", 0.6667, 0.8333, 0.1758], ["C", 0.5, 1.0, 0.1758], ["C", 0.6667, 0.3333, 0.1758], ["C", 0.8333, 0.6667, 0.1758], ["C", 0.8333, 0.1667, 0.1758], ["Si", 1.0, 0.5, 0.2166], ["Si", 0.1667, 0.8333, 0.2166], ["Si", 0.0, 0.0, 0.2166], ["Si", 0.1667, 0.3333, 0.2166], ["Si", 0.3333, 0.6667, 0.2166], ["Si", 0.3333, 0.1667, 0.2166], ["Si", 0.5, 0.5, 0.2166], ["Si", 0.6667, 0.8333, 0.2166], ["Si", 0.5, 1.0, 0.2166], ["Si", 0.6667, 0.3333, 0.2166], ["Si", 0.8333, 0.6667, 0.2166], ["Si", 0.8333, 0.1667, 0.2166], ["C", 0.1667, 0.6667, 0.2301], ["C", 0.3333, 0.0, 0.2301], ["C", 0.1667, 0.1667, 0.2301], ["C", 0.3333, 0.5, 0.2301], ["C", 0.5, 0.8333, 0.2301], ["C", 0.5, 0.3333, 0.2301], ["C", 0.6667, 0.6667, 0.2301], ["C", 0.8333, 0.0, 0.2301], ["C", 0.6667, 0.1667, 0.2301], ["C", 0.8333, 0.5, 0.2301], ["C", 0.0, 0.8333, 0.2301], ["C", 0.0, 0.3333, 0.2301], ["H", 0.1667, 0.6667, 0.2531], ["H", 0.3333, 0.0, 0.2531], ["H", 0.1667, 0.1667, 0.2531], ["H", 0.3333, 0.5, 0.2531], ["H", 0.5, 0.8333, 0.2531], ["H", 0.5, 0.3333, 0.2531], ["H", 0.6667, 0.6667, 0.2531], ["H", 0.8333, 0.0, 0.2531], ["H", 0.6667, 0.1667, 0.2531], ["H", 0.8333, 0.5, 0.2531], ["H", 0.0, 0.8333, 0.2531], ["H", 0.0, 0.3333, 0.2531], ["O", 0.2014, 0.141, 0.9177], ["O", 0.0617, 0.6797, 0.6595], ["O", 0.7954, 0.2343, 0.7029], ["Si", 0.8349, 0.2433, 0.7863], ["Ga", 0.2039, 0.4387, 0.8056], ["Si", 0.7205, 0.9416, 0.9425], ["O", 0.8918, 0.9354, 0.7134], ["O", 0.4283, 0.4551, 0.7353], ["Si", 0.1753, 0.885, 0.712], ["O", 0.9721, 0.4703, 0.6229], ["N", 0.3926, 0.0351, 0.7869], ["O", 0.6193, 0.0152, 0.8262], ["Si", 0.8949, 0.4065, 0.6992], ["Ga", 0.393, 0.0513, 0.7481], ["N", 0.9194, 0.1686, 0.8076], ["O", 0.1596, 0.8342, 0.9664], ["O", 0.0156, 0.1843, 0.671], ["Si", 0.271, 0.6613, 0.7656], ["O", 0.5828, 0.9155, 0.9225], ["N", 0.3413, 0.1761, 0.9646], ["O", 0.99, 0.5858, 0.8245], ["O", 0.8203, 0.8891, 0.924], ["O", 0.3379, 0.6282, 0.6301], ["N", 0.0296, 0.5392, 0.9581], ["Si", 0.5109, 0.1973, 0.6354], ["O", 0.0569, 0.4338, 0.6926], ["O", 0.706, 0.5995, 0.9194], ["Ga", 0.0446, 0.0664, 0.7335], ["Ga", 0.5283, 0.5868, 0.7076], ["Si", 0.2599, 0.3804, 0.7469], ["O", 0.6558, 0.3349, 0.6222], ["O", 0.0036, 0.0319, 0.6239], ["O", 0.0061, 0.7675, 0.7137], ["Si", 0.1065, 0.7133, 0.9415], ["N", 0.2023, 0.3539, 0.9607], ["O", 0.7912, 0.0986, 0.9609], ["Si", 0.3156, 0.4474, 0.6397], ["Si", 0.9161, 0.5494, 0.6446], ["Si", 0.4341, 0.9266, 0.9302], ["N", 0.2599, 0.6353, 0.8022], ["O", 0.678, 0.3835, 0.9628], ["O", 0.8508, 0.6328, 0.6249], ["Si", 0.7833, 0.7771, 0.8518], ["Si", 0.5355, 0.0959, 0.8128], ["Ga", 0.0667, 0.4118, 0.9373], ["N", 0.3407, 0.8924, 0.7143], ["O", 0.793, 0.9275, 0.8437], ["O", 0.0025, 0.019, 0.7706], ["O", 0.8838, 0.7919, 0.8792], ["O", 0.9309, 0.8294, 0.6654], ["N", 0.2047, 0.3062, 0.7814], ["O", 0.8918, 0.4883, 0.7284], ["O", 0.3949, 0.6892, 0.8783], ["Si", 0.0781, 0.8368, 0.654], ["Si", 0.1145, 0.1835, 0.9412], ["O", 0.9501, 0.4135, 0.7776], ["O", 0.6878, 0.2381, 0.7999], ["Si", 0.7922, 0.078, 0.8378], ["N", 0.8333, 0.1889, 0.8657], ["O", 0.3581, 0.1766, 0.6229], ["O", 0.4099, 0.8623, 0.6563], ["O", 0.8446, 0.7318, 0.8242], ["Si", 0.1513, 0.617, 0.832], ["Si", 0.6754, 0.5301, 0.9523], ["N", 0.1561, 0.3275, 0.6236], ["Si", 0.8745, 0.7918, 0.699], ["Si", 0.2648, 0.019, 0.8129], ["Si", 0.1224, 0.3242, 0.6907], ["Si", 0.4769, 0.7604, 0.6526], ["O", 0.6154, 0.9704, 0.7159], ["O", 0.3897, 0.5013, 0.917], ["O", 0.5658, 0.1779, 0.7332], ["O", 0.8297, 0.4516, 0.672], ["O", 0.6613, 0.8209, 0.9676], ["Si", 0.9662, 0.7097, 0.8091], ["Si", 0.3734, 0.5058, 0.9513], ["O", 0.8167, 0.6644, 0.9678], ["O", 0.281, 0.4194, 0.6742], ["O", 0.1895, 0.7117, 0.8612], ["O", 0.2015, 0.9483, 0.6775], ["O", 0.3525, 0.6366, 0.9654], ["Si", 0.9662, 0.5535, 0.7591], ["O", 0.023, 0.0525, 0.9646], ["N", 0.4732, 0.4789, 0.6281], ["O", 0.2273, 0.5127, 0.7488], ["O", 0.5159, 0.0573, 0.6219], ["O", 0.4589, 0.9501, 0.9653], ["O", 0.9935, 0.7437, 0.9229], ["O", 0.6224, 0.6462, 0.8602], ["O", 0.0151, 0.2324, 0.922], ["Si", 0.4598, 0.8232, 0.7166], ["O", 0.4282, 0.7674, 0.7503], ["O", 0.1678, 0.1013, 0.8165], ["N", 0.5184, 0.5096, 0.9661], ["O", 0.5063, 0.1841, 0.6696], ["O", 0.2109, 0.0227, 0.7328], ["Ga", 0.4077, 0.9972, 0.6782], ["O", 0.1116, 0.4947, 0.8983], ["Si", 0.6891, 0.1354, 0.7281], ["Si", 0.0046, 0.1762, 0.6367], ["Ga", 0.0041, 0.3344, 0.873], ["O", 0.1376, 0.6837, 0.7551], ["O", 0.134, 0.454, 0.8416], ["Si", 0.2462, 0.6697, 0.8904], ["O", 0.718, 0.6498, 0.7028], ["O", 0.4062, 0.0845, 0.8358], ["O", 0.1566, 0.8815, 0.6232], ["O", 0.1316, 0.8493, 0.8111], ["O", 0.783, 0.1503, 0.7565], ["O", 0.9046, 0.6419, 0.7771], ["O", 0.6174, 0.8179, 0.6301], ["Ga", 0.5056, 0.6185, 0.8892], ["Si", 0.3298, 0.1176, 0.9323], ["N", 0.2637, 0.7585, 0.9217], ["Si", 0.857, 0.7625, 0.9132], ["Si", 0.065, 0.1398, 0.795], ["N", 0.1432, 0.26, 0.7225], ["N", 0.4153, 0.055, 0.9144], ["O", 0.8582, 0.1692, 0.6238], ["N", 0.4755, 0.7139, 0.6898]]}, "definitions": "The barrier for holes is the channel's valence edge less the insulator's, and that for electrons is the insulator's conduction edge less the channel's. By our own rule, the glass's valence edge passes over one filled level for every 20 anions, which in oxides usually puts it 0.2 to 0.7 eV under the highest, and with nitrogen can put it further. Its conduction edge passes over up to as many empty levels that are spread over fewer than ten atoms.", "run_times": ["r²SCAN and HSE06 on the channel's crystal (8 atoms): 8 s on 16 vCPUs (Intel Xeon).", "melt, quench and vibrations of the glass with PET-MAD, 6 runs (120 atoms): 1,147 to 1,505 s each on 4 vCPUs (Intel Xeon).", "r²SCAN relaxation of the glass in the DFT code, 6 runs (120 atoms): 167 to 395 s each on 16 vCPUs (AMD EPYC).", "levels of the glass in the DFT code, once with HSE06 and twice with dielectric-dependent PBE0, 6 runs (120 atoms): 233 to 493 s each on 16 vCPUs (AMD EPYC, Intel Xeon).", "melt and quench of the insulator on the channel with PET-MAD, 10 runs (288 atoms): 742 to 2,166 s each on 16 vCPUs (AMD EPYC, Intel Xeon).", "r²SCAN relaxation of the stack in the DFT code, 10 runs (384 atoms): 125 to 421 s each on 16 vCPUs (AMD EPYC, Intel Xeon)."]}